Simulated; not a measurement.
{"formula": "CaLa4Mg2", "space_group": "R-3m", "property": "optical response and colour of a metal", "method": {"name": "r²SCAN", "program": "dft", "known_error": "In our tests on 21 metals, its reflectance near 633 nm missed the measured one by 4 percentage points in the median, but by 19 to 28 in copper, TiN and AuAl₂, and in an earlier test by 38 in VN."}, "notes": ["The spectrum is that of independent particles, without local fields or spin–orbit coupling. The free electrons' damping isn't calculated, but taken as 0.1 eV. The transitions between bands are smeared by 0.1 eV, and their lifetimes, which would smooth peaks and dips, are left out.", "A reflectance is a flat surface's at normal incidence, and the colour is that of its mirror reflection in daylight. They and ε are means over polarisations. The film is free-standing and has that mean ε, and the sunlight is AM1.5G. The sphere is far smaller than the wavelength, and a value for a range is a mean over photon energy.", "r²SCAN misplaces the f levels of La, so the transitions from or to them are unreliable.", "The lowest plasmon is taken as the first energy at which ε₁ rises through zero with an ε₂ under 2, or under 5 if that zero is sharp. The strongest peak of energy loss can lie far higher. Over 8 eV ε₁ often grazes zero, so the plasmon can be many eV wide, and another zero could have counted. Its energy hasn't been tested against measurement."], "structure": {"cell": {"a": 5.715, "c": 25.801}, "sites": [["Ca", "3a", 0, 0, 0], ["La", "6c", 0, 0, 0.1589], ["La", "6c", 0, 0, 0.4264], ["Mg", "6c", 0, 0, 0.2897]], "relaxed_in": "r²SCAN", "starting_structure": "a calculated one from the Alexandria database"}, "values": {"unscreened_plasma_energy_of_free_electrons_eV": 2.72, "least_unscreened_plasma_energy_over_polarisations_eV": 2.64, "polarisation_of_plasmon_and_onset": "none, as they are those of the mean ε", "lowest_plasmon_eV": 9.71, "interband_onset_eV": null, "reflectance_percent": {"450 nm": 63, "550 nm": 68, "633 nm": 68, "650 nm": 68}, "permittivity_at_633_nm": {"ε1": -13, "ε2": 21}, "interband_ε2": {"0.5 eV": 81, "0.75 eV": 52, "1 eV": 37, "1.25 eV": 31, "1.5 eV": 31, "2 eV": 19, "3 eV": 7.4, "5 eV": 3.3}, "plasmonic_quality_−ε1/ε2_at_633_nm": 0.62, "colour_CIELAB": {"L*": 86, "a*": -2, "b*": 4, "C*": 4}, "sunlight_absorbed_by_an_opaque_piece_percent": 34, "daylight_through_a_10_nm_film_percent": 25, "width_of_hyperbolic_range_eV": 0.0, "absorption_of_a_small_sphere_in_water_um2_per_um3": {"400 to 700 nm": 20, "700 to 1350 nm": 4.6}, "mean_interband_ε2_from_800_to_2500_nm": 43}, "ground_state": {"method": "r²SCAN", "program": "dft", "energy_above_hull_meV_per_atom": 46, "magnetic_order": "none"}, "notes_on_the_results": {"notes": ["The free electrons' plasma energy is 2.72 eV (2.6 across c and 2.9 along c). With the transitions between bands, the lowest plasmon lies at 9.71 eV, where the mean ε₁ rises through zero and ε₂, with the free electrons' part, is 0.36.", "The mean ε₂ of the transitions between bands is already over 1 at 0.3 eV, the lowest energy that is looked at, so no onset is given. A clear window, in which it stays under 1 just above the plasmon, is looked for only where the plasmon lies under 5 eV.", "The absorption of a small sphere of it in water has no strong, clear peak between 0.5 and 5 eV, but rises to 157 μm² per μm³ by 5 eV. The sphere's plasmon needs ε₁ near −3.5 and a small ε₂."]}, "run_times": {"this_property": ["r²SCAN single point with independent-particle optics (7 atoms, 256 k-points, 156 bands, k·p interpolation between the k-points): 1.7 min on 4 vCPUs (Intel Xeon)."]}}